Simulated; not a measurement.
{"film": "NiSi", "face": "NiSi(010)", "precursor": "Ni(CO)4", "co_reactants": ["SiH3N(CH3)2"], "about": "A calculated cycle of thermal atomic layer deposition (ALD), in growth on one face of the film itself, so it says nothing of nucleation on another material. Its values are calculated, and use a measurement only where they say so. The precursor and the process may never have been tried, and volatility wasn't calculated. * marks an adsorbed species, (g) a gas and (s) a solid. Formulas show which atoms are joined, and no multiple bonds.", "caveat": "In rev-vdW-DF2's tests of this slab with Cl, CO and an adatom, a finer k-mesh than the energies' moved an energy of adsorption by up to 0.01 eV (0.9%), a wider cell (where the site was the same) by 0.05 eV (3.9%), and more held layers by 0.03 eV (2.3%), where the percentages are of those energies' mean size. Large adsorbates in the wide cell also shift the top atoms sideways, by up to 0.5 Å, which those tests don't cover. ", "series": ["Thermal ALD on NiSi(010) with SiH3N(CH3)2, in which the metal's precursor changes", "Thermal ALD on NiSi(010) from Ni(CO)4, in which the co-reactant changes", "Thermal ALD from Ni(CO)4 and SiH3N(CH3)2, in which the film or its face changes"], "conditions": "Ni(CO)4 at 10 Pa for 2 s, then SiH3N(CH3)2 at 100 Pa for 10 s, each followed by 5 s in vacuum.", "method": {"slab": "The slab was cut from the crystal at rev-vdW-DF2's lattice (a = 5.156, b = 3.364, c = 5.600 Å), and is 6.7 Å thick, with its lowest 40% of atoms held and Ni and Si outermost. In rev-vdW-DF2 its surface energy is 16% above that of the lowest face that was tried, (111), at chemical potentials midway between those of the film's equilibria with its two neighbouring solids.", "dft": "Plane-wave PAW DFT in our DFT code. Each adsorbed fragment and each step was calculated alone on a slab about 11 to 14 Å wide. Learned potentials proposed poses and paths, and rev-vdW-DF2 gave the structures and the adsorbates' harmonic vibrations. r²SCAN+rVV10, optB88-vdW and RPBE are single points on those. optB88-vdW is close kin to rev-vdW-DF2, so their agreement shows little. RPBE has no dispersion, and can leave a molecule unbound on those structures, which acts as a false barrier to its landing, so its kinetics means little for bulky precursors.", "network": "The steps were listed by rule: the loss of each ligand, the scissions of small fragments, chosen transfers of H and of ligands, and the ways to volatile products. A step outside that list may be faster. A metal complex or silane that any of our cycles doses is taken only in the pose in which it lands, even where a step makes it on the face. Some have a form that is lower by 0.2 to about 2 eV, so such a step can be far too slow. A larger ligand breaks down only by the one or two routes that a rough search with the learned potential PET-MAD found easiest, and takes H in one order. That choice matters: for one Ru precursor, adding other cycles' carbon fragments cut the growth 7 to 600 times, and the precursor's own deposition thousands of times.", "rates": "Harmonic transition-state theory, on the adsorbates' own modes less a saddle's lowest, with those under 50 cm⁻¹ raised to that, and ideal gases with their full entropy. There's no tunnelling, and equivalent paths count once. Diffusion and a molecule's landing in its adsorbed state are assumed to have no barrier. An atom joins or leaves a solid, with no barrier, as a bare adatom. On a flat face a lone one usually lies well above the solid, so the last ligand may leave more easily at a real step or island. A metal atom can also do so with one of the face's O, as at a kink, and in a further run with one halogen. Either can give etching, which may or may not be real. Where DFT's layers of a compound film's own elements, or of Al or Zn, gather into islands, atoms also pass straight between those and the solids, which can speed etching as well as growth, though a step's values are a lone adatom's. Other atoms first have to leave theirs.", "simulation": "Our own mean-field rate equations, with 15 sites a nm² and nothing fitted to measurements, ran from the clean face for up to 100 cycles. Residues can go on building up for thousands, so even a growth that isn't marked as still changing may later fall, or stop. By-products never return, one with a metal, Si or B but no C or H leaves no faster than its vapour pressure in that functional allows (where it isn't also a reactant, and the calculated solids and 100 Pa of O2 can make it up; RPBE's is often many powers of ten above the others', and can give false etching), and the face keeps its structure. In a cycle, residues stay on top and block the face, and a solid that their chemical potentials favour is only noted. The precursor was also run by itself, on the steps that all its cycles on this face share, and once more with its metal's carbides, nitrides, oxides and phosphides free to grow and one atomic layer of the film within reach. Any carbon of its own can also become graphite, with no barrier, in a third such run, and in no other. In those three its own O, and its N except on a nitride, are crowded as its other fragments are. No other solid has a surface of its own, so the model can miss the growth of an oxide that ends a real window. The cycles ended sooner only where they repeated exactly, or were very slow to integrate. Any others are marked as still changing if their deposit varied by over 5% plus 0.005 atoms a nm² in the last 30, unless they swing. A swing's mean can depend on the time steps. The metal and each calculated compound of the film's two elements can grow, with no barrier to nucleation or to mixing, though a bare metal atom reaches a compound only through its pure solid, and one atomic layer of the earlier film can react in each cycle, or in the whole of a reactant's run by itself. Many windows rest on that depth. Si or B that nothing takes up stays adsorbed, so its dose limits itself by assumption. Bare foreign adatoms that are under 1e-20 a site name no solid, unless the face also holds islands of them, or bare carbon chains.", "crowding": "A fragment's binding weakens as in DFT's layers of it, or of one with the same two or more atoms other than H, and steeply beyond the densest, which a small cell can make too sharp for a large ligand. Any other, and NH3, is raised by the layer's spreading pressure times its van der Waals footprint, and if it's volatile by at most its binding. Any attraction in DFT's layers is left out, unless single atoms gather into islands. A gas with a calculated vapour pressure counts as volatile above 1e-4 Pa, a sharp switch that can itself start or stop the growth. Only this cycle's own layers lend their curves, so another cycle on this face may crowd the same fragment differently. A molecule that may lie on top of the layer takes almost no room, so one that evaporates slowly can pile up past a layer. A metal complex's saddle is raised as its reactants are, and any other by the mean of its two sides. There are no hydrogen bonds between unlike species, so NH3 and H2O are hindered too much. In 5678 of our rev-vdW-DF2 calculations of a fragment or a saddle in a layer of another, made after this rule was chosen, the mean rise was 0.52 eV, and 0.80 eV by this rule, whose mean error was 0.50 eV (77% of the rises' mean size). 40% of those layers were of O, CO, Cl or F, and 75% on pure metals. A full layer can jam, since a step's products need their whole size in it, which can give a false lack of growth. Growth can be very sensitive to those sizes: making one residue 7% smaller cut one cycle's a hundredfold, and giving fragments that differ only in H their own sizes, in place of one, moved some onsets by over 200 K, in several functionals alike. The model also assumes that H crowds only H, that bare metal atoms crowd only each other, that a co-reactant's own O, N, halogen, Si, B, Al or Zn species crowd only each other (but for O beside a halide or oxide precursor), and that all the rest crowd each other. In DFT's layers those groups do crowd each other. The assumption stands in for a real layer's defects and for reactions on top of it, so the groups' amounts can add up to more than a real face holds. One further run has a single group. Where a layer was calculated in two cells, and its lone fragment binds more strongly in the wider one than in the narrower, that gain is left out, as is any smaller repulsion."}, "checks_against_measurements": ["This model missed our pass mark against published processes (70% of each outcome right, and temperatures within 50 K, better than guessing their median and 75% in order). So did an earlier version, whose cases guided its changes. It ran at its own doses, on flat faces, and is fitted to no case, but wasn't built blind to any. Growth counted, self-limited or not, at any temperature that the paper tried, unless one foreign solid stayed favoured. The figures are rev-vdW-DF2's. Its new cases are too few for a pass. Of 6 processes that grew the metal, it grew it in 3, but all of those are just old cases with one more dose. In 6 that grew an oxide or a nitride, it grew no metal, but nothing else either. For 7 precursors, its temperatures of decomposition were a mean 219 K from the published ones (42% of the absolute temperature; +162 K with its sign), or 120 K (23%; +40 K) if their carbon can become graphite, against 85 K for guessing their median. Many of the published ones are only upper bounds, and one is disputed. On the old cases, which are no test of the changes, it grew the metal in 19 of the 24 that did (RPBE in 4, and rev-vdW-DF2 in 2 if every adsorbate crowds every other), and wrongly in 3 of the 11 that didn't. It was off by 78 K (16%; +58 K) in 18 lowest reported temperatures of growth, against 47 K for guessing, and by 267 K (50%; +255 K) in 8 of decomposition, or 126 K (24%; +37 K) with graphite, against 86 K. Temperatures outside 50 to 650 °C count as those ends, and without graphite 9 of the 15 precursors didn't decompose below 650 °C. Most of the processes that grew the metal burn the ligands of Ru, Rh or Ir, and none confirms the model's growth from a chloride, or of a silicide or an aluminide.", "The model also missed our pass mark on published processes for Co, Cu, Ni, Pt, W and four nitrides, with no silicide or aluminide among them. They were listed beforehand, but the model was then changed after runs on closely related cycles, and a few weren't calculated. In rev-vdW-DF2 it grew the metal in 13 of 15 that did (7 if every adsorbate crowds every other, and 4 in RPBE), though two of those were only a Cu precursor's own decomposition. The count stayed at 13 until more of nitrogen's steps were added, which made it 14, but that came after these results had been seen, so the gain is no test. It grew the metal in just 2 of 12 more that had been set aside as poorer tests. It grew a conducting nitride in 2 of 10 that did, and only from 450 °C. Of 28 that gave an oxide, another nitride or nothing, it wrongly grew the conductor in 11 (4 with that crowding), and nothing in 14. With O₂ or O₃ as the only co-reactant, all 12 processes of Co, Cu, Ni and W really gave oxides, but it gave the metal in 7. It was off by a mean 122 K (23% of the absolute temperature; +89 K with its sign) in 11 lowest reported temperatures of growth, most of all on the nitrides, against 79 K for guessing their median. In 11 temperatures of decomposition, many only bounds and none on Cu or Ni, it was off by 264 K (51%; +264 K), or 135 K (26%; +84 K) with graphite, against 66 K. Those figures count as 650 °C the 2 that didn't grow below that, and the 7 that didn't decompose (1 with graphite).", "Against the tabulated enthalpies of 26 whole reactions of 12 precursors (halides, carbonyls and RuO₄), for each molecule of precursor, the mean absolute error was 1.57 eV (47% of the mean size) in rev-vdW-DF2, 1.59 (47%) in r²SCAN+rVV10, 1.94 (57%) in optB88-vdW and 1.76 (52%) in RPBE. Every one was too far uphill in every method, so the methods' spread doesn't show this error. VASP repeated three of them in all but RPBE, and was a further 0.05 to 0.36 eV uphill (2% to 13% of the error). In rev-vdW-DF2, 93 differences between them of over 0.3 eV (5.1 on average) were 15% off, and 95% had the right sign. So rev-vdW-DF2 missed our pass mark (0.5 eV and 15%). For 3 that burn two precursors' ligands, the mean absolute error was 5.53 eV (8.9% of the mean size) in rev-vdW-DF2, 4.46 (7.1%) in r²SCAN+rVV10, 5.67 (9.1%) in optB88-vdW and 4.88 (7.8%) in RPBE. So rev-vdW-DF2 missed our pass mark (the same).", "Against 15 barriers of small molecules on Ru, Rh, Ir and NiAl, derived from measurements (three are those of functionals that match molecular beams, one of them RPBE), the mean absolute error was 0.41 eV (46% of the mean size) in rev-vdW-DF2, 0.50 (55%) in r²SCAN+rVV10, 0.35 (39%) in optB88-vdW and 0.16 (18%) in RPBE. On average rev-vdW-DF2 put the 7 from the gas 0.56 eV (77%) too low, the 5 splittings on the surface 0.29 eV (31%) too low and the 3 recombinations 0.28 eV (22%) too high. In rev-vdW-DF2, 29 differences between them of over 0.2 eV (0.87 on average) were 58% off, and 86% had the right sign. So rev-vdW-DF2 missed our pass mark (0.2 eV and 25%, with differences under 50% off and 85% right in sign). RPBE met it. Trends between faces are barely tested. No measured case had a halogen, a precursor or a large ligand, or was on Mo or a silicide.", "Against 9 binding energies of H, O and small molecules on Ru, Rh and Ir, derived from measurements, the mean absolute error was 0.33 eV (29% of the mean size) in rev-vdW-DF2, 0.49 (43%) in r²SCAN+rVV10, 0.33 (29%) in optB88-vdW and 0.29 (25%) in RPBE. In rev-vdW-DF2, all of them were too strong. RPBE's error is mostly that of NH₃ and two alkanes, which it binds too weakly or not at all. In rev-vdW-DF2, 7 differences between them of over 0.2 eV (0.61 on average) were 25% off, and 100% had the right sign. So rev-vdW-DF2 missed our pass mark (0.2 eV and 25%, with differences under 50% off and 85% right in sign). Trends between faces are barely tested. No measured case had a halogen, a precursor or a large ligand, or was on Mo or a compound."], "this_network": {"fragments": 69, "steps": {"with a saddle": 110, "with no saddle on their lowest proposed path": 2}, "layers": 20}, "how_steps_are_given": "Each functional's list is the reaction energy and the barrier (electronic, in eV), and log10 of the rate constant per second at 200, 300 and 400 °C. All are for the bare face, and count from reactants that lie apart, so crowding changes them. A rate is the constant times each reactant's coverage, and a landing's is for one site at its dose's pressure. The bonds and the prefactor are rev-vdW-DF2's, and the prefactor goes with the electronic barrier at 300 °C. The lists of fastest steps rank only scissions, chosen transfers and desorption, and not additions or most other reverse steps, which may be faster.", "cycle": {"simulation": "rev-vdW-DF2's at 50 °C", "outcome": "self-limited growth, off the film's composition, with solid SiO2 favoured; a dose converts or removes nearly all of the main solid within reach, so the amounts may depend on that assumed depth", "its last cycle's balance for each Ni atom, to two figures, without traces but with side reactions, which an endless supply of gas can make huge": "Ni(CO)4(g) + 2 SiH3N(CH3)2(g) → 0.98 NiSi2(s) + 1.9 HN(CH3)2(g) + 0.053 CH3NCH2(g) + 4 CO(g) + 2 H2(g)", "route": "One closed route along that cycle's net flows, for one unit of NiSi2. Others run beside it, so its net reaction needn't be the balance.", "net": {"reaction": "Ni(CO)4(g) + 2 SiH3N(CH3)2(g) → NiSi2(s) + 2 HN(CH3)2(g) + 4 CO(g) + 2 H2(g)", "electronic energy, and free energy at 200, 300 and 400 °C with each gas at 1 bar, in eV": {"rev-vdW-DF2": [1.95, -1.15, -1.77, -2.38], "r²SCAN+rVV10": [2.05, -1.06, -1.67, -2.28], "optB88-vdW": [2.24, -0.86, -1.48, -2.09], "RPBE": [1.82, -1.29, -1.9, -2.51]}, "agreement": "The functionals agree on the sign at 300 °C, where they differ by up to 0.42 eV, or 25% of its mean size.", "by_other_methods": {"about": "Enthalpy at 298 K, partly from measurement. The gases and the solid's free atoms are in each method, in Gaussians, with rev-vdW-DF2's vibrations. The atoms condense by their elements' measured enthalpies of sublimation (CRC Handbook, 2000), and a compound forms from its elements in rev-vdW-DF2. It has no spin–orbit coupling, whose lowering of a heavy atom would put deposition further downhill. No rate or simulation uses it. Against the tabulated enthalpies of 12 reductions of gaseous halides and oxides by H₂, the mean absolute error was 0.46 eV (20% of the mean size) in ωB97M-V, 0.55 (23%) in ωB97M(2) and 0.35 (15%) in CCSD(T). So ωB97M-V missed our pass mark (0.5 eV and 15%). On the 26 reactions by which the slabs' methods were checked, the mean absolute error was 0.72 eV (21% of the mean size) in ωB97M-V, 0.85 (25%) in ωB97M(2) and 0.32 (9.4%) in CCSD(T). On the 3 that burn ligands, the mean absolute error was 1.68 eV (2.7% of the mean size) in ωB97M-V, 1.68 (2.7%) in ωB97M(2) and 0.32 (2.1%) in CCSD(T) (on the 1 that gave a value). No scored case had Rh or Ir. The double hybrid ωB97M(2) can break down on Ni and Co complexes: it gives 4.0 eV for Ni(CO)4 → Ni + 4 CO, over twice CCSD(T)'s 1.9. No scored case had Co.", "enthalpy_at_25_°C_eV": {"CCSD(T)": 0.94, "ωB97M-V": 0.09, "ωB97M(2)": 3.27}}}, "doses": [{"dose": "Ni(CO)4", "sum": "1/3 NiSi2(s) + Ni(CO)4(g) → 2/3 Ni2Si(s) + 4 CO(g)", "steps": [{"step": "Ni(CO)4(g) → Ni(CO)4*", "rev-vdW-DF2": [-1.56, 0.0, 3.8, 3.7, 3.7], "r²SCAN+rVV10": [-1.94, 0.0, 3.8, 3.7, 3.7], "optB88-vdW": [-1.48, 0.0, 3.8, 3.7, 3.7], "RPBE": [0.01, 0.01, -2.1, -2.0, -1.8]}, {"step": "Ni(CO)4* → Ni(CO)3* + CO*, with no saddle by assumption", "note": "Many starts of Ni(CO)4* fell apart as they relaxed on the learned potential PET-MAD, so the simulation lets it split and rejoin with no saddle, beside any path that has one. DFT didn't test that.", "reaction_energy_eV": {"rev-vdW-DF2": -0.8, "r²SCAN+rVV10": -0.78, "optB88-vdW": -0.82, "RPBE": -1.05}}, {"step": "Ni(CO)3* → Ni(CO)2* + CO*", "rev-vdW-DF2": [-0.35, 0.14, 11.5, 11.8, 12.0], "r²SCAN+rVV10": [-0.36, 0.15, 11.4, 11.7, 11.9], "optB88-vdW": [-0.33, 0.1, 11.9, 12.1, 12.3], "RPBE": [-0.43, 0.11, 11.8, 12.1, 12.2], "bonds_at_the_saddle": "Ni–C 3.15 Å", "log10_prefactor": 13.0}, {"step": "Ni(CO)2* → Ni(CO)* + CO*", "rev-vdW-DF2": [-0.26, 0.04, 12.2, 12.3, 12.3], "r²SCAN+rVV10": [-0.32, 0.01, 12.5, 12.5, 12.5], "optB88-vdW": [-0.27, 0.04, 12.2, 12.3, 12.3], "RPBE": [-0.29, 0.02, 12.4, 12.4, 12.5], "bonds_at_the_saddle": "Ni–C 2.40 Å", "log10_prefactor": 12.6}, {"step": "Ni(CO)* → Ni* + CO*", "note": "Its lowest proposed path had no saddle. Any further barrier is the height of a pose on that path over the lowest one.", "rev-vdW-DF2": [0.46, 0.49, 7.9, 8.9, 9.6], "r²SCAN+rVV10": [0.52, 0.54, 7.4, 8.5, 9.2], "optB88-vdW": [0.45, 0.49, 7.9, 8.9, 9.6], "RPBE": [0.49, 0.49, 7.8, 8.7, 9.4], "log10_prefactor": 13.2}, {"step": "CO* → CO(g)", "times": "4", "rev-vdW-DF2": [1.24, 1.24, 3.1, 5.3, 6.7], "r²SCAN+rVV10": [1.35, 1.35, 1.9, 4.3, 5.9], "optB88-vdW": [1.2, 1.2, 3.5, 5.5, 7.0], "RPBE": [0.86, 0.86, 7.1, 8.5, 9.5], "log10_prefactor": 16.1}, {"step": "Ni* → Ni(s)", "reaction_energy_eV": {"rev-vdW-DF2": 0.43, "r²SCAN+rVV10": 0.46, "optB88-vdW": 0.39, "RPBE": 0.47}}, {"step": "NiSi2(s) → NiSi(s) + Si*", "times": "4/3", "reaction_energy_eV": {"rev-vdW-DF2": -0.27, "r²SCAN+rVV10": -0.21, "optB88-vdW": -0.26, "RPBE": -0.25}}, {"step": "2 NiSi(s) → Ni2Si(s) + Si*", "times": "2/3", "reaction_energy_eV": {"rev-vdW-DF2": 0.1, "r²SCAN+rVV10": 0.01, "optB88-vdW": 0.14, "RPBE": 0.05}}, {"step": "1/2 Ni(s) + Si* → 1/2 NiSi2(s)", "times": "2", "reaction_energy_eV": {"rev-vdW-DF2": -0.22, "r²SCAN+rVV10": -0.22, "optB88-vdW": -0.22, "RPBE": -0.21}}]}, {"dose": "SiH3N(CH3)2", "sum": "2/3 Ni2Si(s) + 2 SiH3N(CH3)2(g) → 4/3 NiSi2(s) + 2 HN(CH3)2(g) + 2 H2(g)", "steps": [{"step": "SiH3N(CH3)2(g) → SiH3N(CH3)2*", "times": "2", "rev-vdW-DF2": [-1.71, 0.0, 5.0, 4.9, 4.9], "r²SCAN+rVV10": [-2.05, 0.0, 5.0, 4.9, 4.9], "optB88-vdW": [-1.55, 0.0, 5.0, 4.9, 4.9], "RPBE": [-0.4, 0.0, 2.9, 2.3, 1.9]}, {"step": "SiH3N(CH3)2* → SiH2N(CH3)2* + H*", "times": "2", "rev-vdW-DF2": [-0.72, 0.03, 13.0, 13.1, 13.1], "r²SCAN+rVV10": [-0.83, 0.04, 13.0, 13.0, 13.1], "optB88-vdW": [-0.73, 0.04, 13.0, 13.0, 13.1], "RPBE": [-0.72, 0.08, 12.6, 12.7, 12.8], "bonds_at_the_saddle": "Si–H 2.42 Å", "log10_prefactor": 13.3}, {"step": "SiH2N(CH3)2* → SiHN(CH3)2* + H*", "times": "2", "rev-vdW-DF2": [-0.42, 0.18, 11.9, 12.2, 12.4], "r²SCAN+rVV10": [-0.53, 0.17, 12.1, 12.3, 12.5], "optB88-vdW": [-0.46, 0.18, 11.9, 12.2, 12.4], "RPBE": [-0.43, 0.2, 11.8, 12.1, 12.3], "bonds_at_the_saddle": "Si–H 2.54 Å", "log10_prefactor": 13.8}, {"step": "SiHN(CH3)2* → N(CH3)2* + SiH*", "times": "2", "rev-vdW-DF2": [0.15, 0.31, 10.5, 11.0, 11.4], "r²SCAN+rVV10": [0.18, 0.35, 10.0, 10.6, 11.1], "optB88-vdW": [0.17, 0.31, 10.5, 11.0, 11.4], "RPBE": [0.16, 0.22, 11.4, 11.7, 12.0], "bonds_at_the_saddle": "N–Si 2.67 Å", "log10_prefactor": 13.7}, {"step": "SiH* → Si* + H*", "times": "2", "rev-vdW-DF2": [-0.1, 0.12, 11.7, 11.8, 12.0], "r²SCAN+rVV10": [-0.2, 0.1, 11.9, 12.0, 12.1], "optB88-vdW": [-0.05, 0.16, 11.3, 11.5, 11.7], "RPBE": [-0.04, 0.22, 10.6, 10.9, 11.2], "bonds_at_the_saddle": "Si–H 1.96 Å", "log10_prefactor": 12.9}, {"step": "N(CH3)2* + H* → HN(CH3)2*", "times": "2", "rev-vdW-DF2": [0.21, 0.81, 5.0, 6.5, 7.5], "r²SCAN+rVV10": [0.3, 0.9, 4.1, 5.7, 6.8], "optB88-vdW": [0.24, 0.85, 4.7, 6.2, 7.3], "RPBE": [0.01, 0.71, 6.2, 7.4, 8.3], "bonds_at_the_saddle": "N–H 1.48 Å", "log10_prefactor": 13.6}, {"step": "HN(CH3)2* → HN(CH3)2(g)", "times": "2", "rev-vdW-DF2": [1.45, 1.45, 2.8, 5.3, 7.0], "r²SCAN+rVV10": [1.68, 1.68, 0.4, 3.3, 5.3], "optB88-vdW": [1.45, 1.45, 2.8, 5.3, 7.0], "RPBE": [0.55, 0.55, 12.4, 13.1, 13.1], "log10_prefactor": 18.0}, {"step": "1/3 Ni2Si(s) + Si* → 2/3 NiSi2(s)", "times": "2", "reaction_energy_eV": {"rev-vdW-DF2": 0.15, "r²SCAN+rVV10": 0.14, "optB88-vdW": 0.12, "RPBE": 0.15}}, {"step": "2 H* → H2*", "times": "2", "rev-vdW-DF2": [0.8, 1.15, 1.7, 3.8, 5.2], "r²SCAN+rVV10": [1.01, 1.35, -0.4, 2.0, 3.7], "optB88-vdW": [0.84, 1.24, 0.8, 3.0, 4.6], "RPBE": [0.77, 1.17, 1.5, 3.6, 5.1], "bonds_at_the_saddle": "H–H 1.38 Å", "log10_prefactor": 13.9}, {"step": "H2* → H2(g)", "times": "2", "rev-vdW-DF2": [0.1, 0.1, 13.0, 13.1, 13.1], "r²SCAN+rVV10": [0.2, 0.2, 13.0, 13.1, 13.1], "optB88-vdW": [0.05, 0.05, 13.0, 13.1, 13.1], "RPBE": [-0.11, 0.0, 13.0, 13.1, 13.1], "log10_prefactor": 13.9}]}]}, "competing_reactions": {"fastest_steps_of_each_reactant_and_ligand": {"Ni(CO)4*": [{"step": "Ni(CO)4* → Ni(CO)3* + CO*, with no saddle by assumption", "values": "as above"}, {"step": "Ni(CO)4* → Ni(CO)3* + CO*", "rev-vdW-DF2": [-0.8, 0.24, 10.1, 10.6, 10.9], "r²SCAN+rVV10": [-0.78, 0.27, 9.8, 10.3, 10.7], "optB88-vdW": [-0.82, 0.2, 10.5, 10.9, 11.2], "RPBE": [-1.05, 0.18, 10.7, 11.1, 11.3], "bonds_at_the_saddle": "Ni–C 2.12 Å", "log10_prefactor": 12.7}, {"step": "Ni(CO)4* → Ni(CO)4(g)", "rev-vdW-DF2": [1.56, 1.56, 2.1, 4.9, 6.9], "r²SCAN+rVV10": [1.94, 1.94, -2.0, 1.6, 4.1], "optB88-vdW": [1.48, 1.48, 3.0, 5.7, 7.5], "RPBE": [-0.01, 0.0, 13.0, 13.1, 13.1], "log10_prefactor": 18.7}], "SiH3N(CH3)2*": [{"step": "SiH3N(CH3)2* → SiH2N(CH3)2* + H*", "values": "as above"}, {"step": "SiH3N(CH3)2* → N(CH3)2* + SiH3*", "rev-vdW-DF2": [-0.11, 0.44, 9.5, 10.3, 10.9], "r²SCAN+rVV10": [-0.1, 0.47, 9.2, 10.1, 10.7], "optB88-vdW": [-0.2, 0.35, 10.4, 11.1, 11.5], "RPBE": [-0.17, 0.31, 10.8, 11.4, 11.8], "bonds_at_the_saddle": "N–Si 3.06 Å", "log10_prefactor": 14.1}, {"step": "SiH3N(CH3)2* → SiH3N(CH3)2(g)", "rev-vdW-DF2": [1.71, 1.71, 1.1, 4.2, 6.4], "r²SCAN+rVV10": [2.05, 2.05, -2.5, 1.3, 3.9], "optB88-vdW": [1.55, 1.55, 2.8, 5.6, 7.6], "RPBE": [0.4, 0.4, 13.0, 13.1, 13.1], "log10_prefactor": 19.3}], "CO*": [{"step": "CO* → CO(g)", "values": "as above"}, {"step": "CO* → C* + O*", "rev-vdW-DF2": [-0.96, 1.16, 0.0, 2.1, 3.5], "r²SCAN+rVV10": [-1.22, 1.08, 0.9, 2.8, 4.2], "optB88-vdW": [-1.0, 1.17, -0.1, 2.0, 3.4], "RPBE": [-0.62, 1.45, -3.1, -0.5, 1.3], "bonds_at_the_saddle": "C–O 2.09 Å", "log10_prefactor": 12.3}]}, "the_precursor_alone": {"about": "One dose and purge of the precursor on the clean face at 400 °C, in rev-vdW-DF2's simulation.", "gases_given_off_less_taken_up_per_nm2": {"CO(g)": 58000, "Ni(CO)4(g)": -14000}, "left_on_each_nm2": {"Ni*": 7.0}, "one_of_its_routes": "Ni(CO)4(g) → Ni(s) + 4 CO(g)", "steps": [{"step": "Ni(CO)4(g) → Ni(CO)4*", "values": "as above"}, {"step": "Ni(CO)4* → Ni(CO)3* + CO*, with no saddle by assumption", "values": "as above"}, {"step": "Ni(CO)3* → Ni(CO)2* + CO*", "values": "as above"}, {"step": "Ni(CO)2* → Ni(CO)* + CO*", "values": "as above"}, {"step": "Ni(CO)* → Ni* + CO*", "values": "as above"}, {"step": "CO* → CO(g)", "times": "4", "values": "as above"}, {"step": "Ni* → Ni(s)", "values": "as above"}]}, "by_thermodynamics": {"about": "Each reactant's most favourable overall reaction by itself or with the film, whatever its rate, among the calculated solids and this network's gases, by rev-vdW-DF2's free energy at 300 °C.", "Ni(CO)4": {"reaction": "13 NiSi(s) + Ni(CO)4(g) → 7 Ni2Si(s) + 2 SiO2(s) + 4 SiC(s)", "electronic energy, and free energy at 200, 300 and 400 °C with each gas at 1 bar, in eV": {"rev-vdW-DF2": [-12.35, -10.61, -10.28, -9.92], "r²SCAN+rVV10": [-14.28, -12.54, -12.2, -11.85], "optB88-vdW": [-12.99, -11.25, -10.92, -10.56], "RPBE": [-9.43, -7.69, -7.36, -7.01]}, "agreement": "The functionals agree on the sign at 300 °C, where they differ by up to 4.84 eV, or 47% of its mean size."}, "SiH3N(CH3)2": {"reaction": "7/2 NiSi(s) + SiH3N(CH3)2(g) → 7/4 Ni2Si(s) + 1/4 Si3N4(s) + 2 SiC(s) + 9/2 H2(g)", "electronic energy, and free energy at 200, 300 and 400 °C with each gas at 1 bar, in eV": {"rev-vdW-DF2": [-1.51, -3.78, -4.11, -4.44], "r²SCAN+rVV10": [-1.75, -4.02, -4.35, -4.69], "optB88-vdW": [-1.69, -3.96, -4.29, -4.62], "RPBE": [-0.45, -2.72, -3.05, -3.38]}, "agreement": "The functionals agree on the sign at 300 °C, where they differ by up to 1.30 eV, or 33% of its mean size."}}, "decomposition_in_the_gas": {"method": "Single points in Gaussian bases in our DFT code, on PBE0-D3(BJ) structures, for the single steps that a search with the learned potential OrbMol-v2 found likeliest. Saddles have transition-state theory's rates, and bonds that break without one a ceiling, from rejoining at every collision. The rates are for 10 Pa of the vapour in 100 Pa of N2, and are forward ones alone, so less is lost where the products rejoin. Surfaces, chains and routes of several steps aren't counted, and can be far faster. Against 5 measured rates of silanes' and aluminium alkyls' eliminations at high pressure, the rates were off by a mean factor of 18.1 in ωB97M-V, 19.8 in PBE0-D3(BJ) and 86.0 in r²SCAN-D4. As free-energy barriers, in ωB97M-V, 8 differences between them of over 0.2 eV (0.68 on average) were 29% off, and 100% had the right sign. So ωB97M-V missed our pass mark (tenfold, with differences under 50% off and 85% right in sign). No transition metal's rate was checked, nor the slowing at low pressure. These rates aren't in the simulation.", "Ni(CO)4": {"fastest_at_400_°C": "Ni(CO)4 → Ni(CO)3 + CO", "doubts": ["Some of these results are doubtful; see the notes after them."], "log10 of a ceiling on the calculated channels' forward rate per second at 200, 300 and 400 °C": {"ωB97M-V": [4.4, 5.4, 6.0], "PBE0-D3(BJ)": [3.4, 4.7, 5.5], "r²SCAN-D4": [1.8, 3.6, 4.7], "ωB97M(2)": [0.3, 2.5, 3.9], "CCSD(T)": [2.6, 4.2, 5.1]}, "notes_on_the_results": {"doubts": ["ωB97M-V's energy of Ni(CO)4 → Ni(CO)3 + CO is 29 kJ/mol below CCSD(T)'s 131 (both electronic), so the main value is unsure."]}}, "SiH3N(CH3)2": {"fastest_at_400_°C": "SiH3N(CH3)2 → SiHN(CH3)2 + H2", "log10 of the calculated channels' forward rate per second at 200, 300 and 400 °C": {"ωB97M-V": [-14.8, -9.8, -6.3], "PBE0-D3(BJ)": [-13.4, -8.7, -5.3], "r²SCAN-D4": [-12.9, -8.3, -4.9], "ωB97M(2)": [-15.8, -10.6, -7.0], "CCSD(T)": [-15.0, -10.0, -6.5]}}}}, "simulated_growth": {"about": "Simulated every 25 °C. Growth is the metal's atoms a nm² in the last cycle, and counts from 0.15. It's unlimited, as in chemical vapour deposition, if it's over 30 or if a dose of the precursor by itself still deposits over a quarter as much after 200 to 1,900 s of it, on the shared steps, which lack any traps or routes that this cycle's add. That deposit may then still be changing, by tenfold or more. What one reactant deposits otherwise is named at about that share, and etching is a net loss of the metal. Such rates assume an endless supply of gas. Self-limited growth needn't be saturated, since the cycle may clear the residues that stop a reactant by itself. A window is where growth is self-limited, the metal's share of the deposit is within 9 at.% of the film's, the precursor doesn't go on depositing with its residues, and no foreign solid is named. One is named only if it's favoured at the end of every dose (in unlimited growth, of the precursor's), among the elements and the incomplete set of compounds, nearly all binary, that were calculated. The face also has to hold over one atom a nm² of each of its foreign elements, even if only in whole ligands, so a solid may be favoured within a window too. Of several, the one that gains most for each of its atoms is named, though another may be more stable. All four functionals put every checked deposition from a halide, a carbonyl or RuO4 too far uphill, by about half of its enthalpy's mean size, so a lack of growth, or etching, may be false even where they agree.", "doubt": "Any metal from the precursor by itself grows at this compound face's rates, though it would soon cover the face, so such growth may be false. The precursor's carbon has no sink in the model's main runs, so any that stays shuts the face, and limits the growth by assumption. A lack of deposition by the precursor alone, or a window's upper end, is therefore no sign that it's stable. In the other limit, if its carbon can also become graphite with no barrier, which may be too easy, the precursor alone first goes on depositing at 50 °C in rev-vdW-DF2. Only bare C atoms and chains become graphite, so any other fragments can jam the face, and delay that by over 100 K. In rev-vdW-DF2 at 50 to 200 °C a dose converts or removes nearly all of the main solid in the one layer within reach, so with a deeper reach it might go on. Near or below the simulated amounts of Ni*, DFT's layers rebuild the face or react, so their saturation is unsure, and a real face may go on reacting.", "rev-vdW-DF2": {"outcomes": {"50 °C": "self-limited growth, off the film's composition, with solid SiO2 favoured; a dose converts or removes nearly all of the main solid within reach, so the amounts may depend on that assumed depth", "75 to 200 °C": "unlimited growth, off the film's composition, with solid C favoured; a dose converts or removes nearly all of the main solid within reach, so the amounts may depend on that assumed depth", "225 to 450 °C": "unlimited growth, off the film's composition, with solid C favoured", "475 to 650 °C": "unlimited growth, off the film's composition, with solid C favoured; a dose converts or removes nearly all of the main solid within reach, so the amounts may depend on that assumed depth; the precursor by itself deposits more if its residues can form Ni3C (which is unstable to its elements at 300 °C, and so stands for an impure film)"}, "°C": [100, 150, 200, 250, 300, 350, 400], "Ni in a cycle": [66, 70, 190, 510, 1500, 3700, 7500], "Si in a cycle": [130, 140, 380, 1000, 3000, 7400, 15000], "Ni from the precursor alone, with no sink for its carbon": [12, 42, 150, 520, 1800, 5300, 14000], "Ni from the precursor alone, if its residues can form solids, and its carbon graphite, with no barrier": [12, 42, 150, 520, 1800, 5300, 14000], "C left in broken ligands by its first dose": [0, 0, 0, 0, 0, 0, 0.013]}, "r²SCAN+rVV10": {"outcomes": {"50 °C": "no growth of NiSi, with solid SiO2 favoured", "75 °C": "unlimited growth, off the film's composition, with solid SiO2 favoured", "100 °C": "unlimited growth, off the film's composition, with solid SiO2 favoured; a dose converts or removes nearly all of the main solid within reach, so the amounts may depend on that assumed depth", "125 °C": "unlimited growth, off the film's composition, with solid C favoured; a dose converts or removes nearly all of the main solid within reach, so the amounts may depend on that assumed depth", "150 to 425 °C": "unlimited growth, off the film's composition, with solid C favoured", "450 to 475 °C": "unlimited growth, off the film's composition, with solid C favoured; the precursor by itself deposits more if its residues can form Ni3C (which is unstable to its elements at 300 °C, and so stands for an impure film)", "500 to 650 °C": "unlimited growth, off the film's composition, with solid C favoured; a dose converts or removes nearly all of the main solid within reach, so the amounts may depend on that assumed depth; the precursor by itself deposits more if its residues can form Ni3C (which is unstable to its elements at 300 °C, and so stands for an impure film)"}, "°C": [100, 150, 200, 250, 300, 350, 400], "Ni in a cycle": [32, 98, 76, 720, 2100, 5200, 7600], "Si in a cycle": [65, 200, 150, 1400, 4300, 10000, 15000], "Ni from the precursor alone, with no sink for its carbon": [5.7, 89, 300, 890, 2600, 6800, 16000], "Ni from the precursor alone, if its residues can form solids, and its carbon graphite, with no barrier": [5.7, 89, 300, 890, 2600, 6800, 17000], "C left in broken ligands by its first dose": [0, 0, 0, 0, 0, 0, 0.027], "at_50_°C_where_the_cycles_give_no_growth": {"left_on_each_nm2": {"Si*": 8.9, "H*": 7.3, "HCHO*": 4.4, "CH3NCH2*": 2.0}, "most_limiting_step": "Ni(CO)4* → Ni(CO)3* + CO*, in the dose and purge of Ni(CO)4. Its barrier on the bare face is 0.00 eV. Made ten times faster both ways, it raises the growth a few cycles later from 0.0059 to 0.04, the most of 14 tried that pile up no residue. Over the last 20 of 200 more cycles the mean growth is 0.045 with that haste, and 0.011 without."}}, "optB88-vdW": {"outcomes": {"50 °C": "self-limited growth; a dose converts or removes nearly all of the main solid within reach, so the amounts may depend on that assumed depth", "75 °C": "unlimited growth, with solid SiO2 favoured; a dose converts or removes nearly all of the main solid within reach, so the amounts may depend on that assumed depth", "100 to 150 °C": "unlimited growth, off the film's composition, with solid C favoured; a dose converts or removes nearly all of the main solid within reach, so the amounts may depend on that assumed depth", "175 to 425 °C": "unlimited growth, off the film's composition, with solid C favoured", "450 to 475 °C": "unlimited growth, off the film's composition, with solid C favoured; a dose converts or removes nearly all of the main solid within reach, so the amounts may depend on that assumed depth; the precursor by itself deposits more if its residues can form Ni3C (which is unstable to its elements at 300 °C, and so stands for an impure film)", "500 to 650 °C": "unlimited growth, with solid C favoured; a dose converts or removes nearly all of the main solid within reach, so the amounts may depend on that assumed depth; the precursor by itself deposits more if its residues can form Ni3C (which is unstable to its elements at 300 °C, and so stands for an impure film)"}, "°C": [100, 150, 200, 250, 300, 350, 400], "Ni in a cycle": [48, 68, 200, 660, 2100, 5900, 13000], "Si in a cycle": [94, 140, 400, 1300, 4200, 12000, 25000], "Ni from the precursor alone, with no sink for its carbon": [15, 52, 200, 730, 2500, 7600, 20000], "Ni from the precursor alone, if its residues can form solids, and its carbon graphite, with no barrier": [15, 52, 200, 730, 2500, 7700, 21000], "C left in broken ligands by its first dose": [0, 0, 0, 0, 0, 0, 0.0096]}, "RPBE": {"outcomes": {"50 °C": "no growth of NiSi, with solid Si3N4 favoured", "75 °C": "no growth of NiSi, with solid SiC favoured", "100 to 275 °C": "no growth of NiSi", "300 to 650 °C": "unlimited growth, off the film's composition"}, "°C": [100, 150, 200, 250, 300, 350, 400], "Ni in a cycle": [0.089, 0.088, 0.11, 0.13, 0.15, 0.17, 0.21], "Si in a cycle": [0.1, 0.13, 0.18, 0.24, 0.29, 0.34, 0.41], "Ni from the precursor alone, with no sink for its carbon": [0, 0.0083, 0.036, 0.078, 0.14, 0.18, 0.22], "Ni from the precursor alone, if its residues can form solids, and its carbon graphite, with no barrier": [0, 0.0083, 0.036, 0.078, 0.14, 0.18, 0.22], "C left in broken ligands by its first dose": [0, 0, 0, 0, 0, 0, 0], "at_275_°C_where_the_cycles_give_no_growth": {"left_on_each_nm2": {"Si*": 7.1, "CH*": 0.14}, "most_limiting_step": "Ni(CO)4(g) → Ni(CO)4*, in the dose and purge of Ni(CO)4. Its barrier on the bare face is 0.01 eV. Made ten times faster both ways, it raises the growth a few cycles later from 0.14 to 0.26, the most of 25 tried that pile up no residue. Over the last 20 of 200 more cycles the mean growth is 0.26 with that haste, and 0.14 without."}}, "rev-vdW-DF2, if every adsorbate crowds every other": {"50 °C": "self-limited growth, with solid Si3N4 favoured", "75 °C": "self-limited growth, off the film's composition; a dose converts or removes nearly all of the main solid within reach, so the amounts may depend on that assumed depth", "100 to 225 °C": "unlimited growth, off the film's composition, with solid C favoured; a dose converts or removes nearly all of the main solid within reach, so the amounts may depend on that assumed depth", "250 to 375 °C": "unlimited growth, off the film's composition, with solid C favoured", "400 to 650 °C": "unlimited growth, off the film's composition"}}, "one_simulated_cycle": {"about": "Cycle 100 of rev-vdW-DF2's simulation at 50 °C, on each nm². Only the largest amounts are given.", "doses": [{"dose": "Ni(CO)4", "gases_given_off_less_taken_up": {"CO(g)": 92, "Ni(CO)4(g)": -23, "H2(g)": 0.14, "CH3NCH2(g)": 0.099}, "left_after_its_purge": {"H*": 7.0, "Ni*": 6.1, "HCHO*": 3.6, "SiHN(CH3)2*": 2.5, "CH3NCH2*": 2.5, "SiN(CH3)2*": 0.46}, "change_in_solids": {"Ni2Si(s)": 9.7, "NiSi2(s)": -5.0, "Ni31Si12(s)": 0.085, "NiSi(s)": -0.079, "Ni3Si(s)": 0.026}}, {"dose": "SiH3N(CH3)2", "gases_given_off_less_taken_up": {"H2(g)": 47, "SiH3N(CH3)2(g)": -46, "HN(CH3)2(g)": 45, "CH3NCH2(g)": 1.1, "CO(g)": 0.03}, "left_after_its_purge": {"H*": 7.0, "HCHO*": 3.6, "SiHN(CH3)2*": 2.7, "CH3NCH2*": 2.5, "Si*": 0.62, "SiN(CH3)2*": 0.33}, "change_in_solids": {"NiSi2(s)": 28, "Ni2Si(s)": -9.7, "NiSi(s)": 0.46, "Ni31Si12(s)": -0.085, "Ni3Si(s)": -0.026}}], "atoms_still_piling_up_in_each_cycle": {"H": 0.011}}, "simulated_window_up_to_400_°C": {"rev-vdW-DF2": "none", "r²SCAN+rVV10": "none", "optB88-vdW": "50 °C", "RPBE": "none", "agreement": "The functionals disagree on whether there is one.", "rev-vdW-DF2, if every adsorbate crowds every other": "none", "what the precursor's own deposition leaves of each window if its carbon can also become graphite with no barrier": {"optB88-vdW": "50 °C"}, "self-limited growth, without the window's other conditions": {"rev-vdW-DF2": "50 °C", "r²SCAN+rVV10": "none", "optB88-vdW": "50 °C", "RPBE": "none"}}}